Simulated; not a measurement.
{"formula": "C14H18N4O2", "space_group": "P-1", "property": "relaxed structure and formation energy", "method": {"name": "r²SCAN+rVV10", "program": "dft", "known_error": "On molecular and organic crystals with hydrogen in our tests, none with a Hubbard U, it put 14 formation energies 0.1 eV per atom below their measured enthalpies, and made volumes 5% too small, on average. Its competing phases and elements may have used any of our builds. Put on one zero, their energies agreed within 0.13 meV per atom in nine of ten, but about one magnetic run in fifty ended in another state."}, "notes": ["The hull is built from a list of measured and predicted phases of these elements, in the same method. Most of those were relaxed by a learned potential and then loosely by DFT, which in a few left the potential's cell as it was.", "The formation energy leaves out zero-point energy, which matters with so much hydrogen.", "The cohesive energy is relative to free atoms, and not to free molecules.", "An organic compound can lie far above the hull and still keep, since its bonds change only over high barriers.", "The groups are judged by their atoms' distances, and leave out bonds to metals.", "A label such as C1 counts that element's sites, in the structure's order.", "The formation energy is relative to graphite, H₂ molecules, O₂ molecules and N₂ molecules.", "Our list of phases has no other structure of this formula, so none was compared.", "In a crystal of molecules, the gap in r²SCAN+rVV10 was typically 35 to 45% narrower than by G₀W₀ in our tests."], "values": {"formation_energy_eV_per_atom": -0.175, "energy_above_hull_meV_per_atom": 167, "cohesive_energy_eV_per_atom": 4.78, "band_gap_eV": 3.86, "gap_is_direct": false, "least_direct_gap_eV": 3.9, "density_g_per_cm3": 1.35, "volume_Å3_per_atom": 8.87, "magnetic_order": "none", "covalent_groups_of_non_metals_per_formula_unit": {"C14H14N4": 1, "H2O": 2}, "dimensions_of_bonding": 0, "is_polar": false, "nearest_neighbours_Å": {"H–O": 0.98, "C–H": 1.08, "C–N": 1.32, "C–C": 1.37}, "neighbours": {"C1 and C6": "2 H at 1.09 Å (107 to 108° apart), 1 N at 1.45 to 1.46 Å and 1 C at 1.51 Å (N–C–C 112 to 113°)", "C2 and C3": "3 C at 1.39 to 1.51 Å", "C4, C7, C8 and C10": "1 H at 1.08 to 1.09 Å and 2 C at 1.39 Å (C–C–C 119 to 121°)", "C5 and C13": "1 H at 1.08 Å and 2 N at 1.32 to 1.35 Å (N–C–N 111 to 112°)", "C9, C11, C12 and C14": "1 H at 1.08 Å, 1 C at 1.37 Å and 1 N at 1.37 to 1.38 Å (C–C–N 106 to 110°)", "H1, H2, H4, H5, H6, H7, H10, H12, H13, H14, H15, H16, H17 and H18": "1 C at 1.08 to 1.09 Å", "H3": "1 O at 0.98 Å, facing 1 O at 1.75 Å (O–H···O 169°)", "H8": "1 O at 0.99 Å, facing 1 N at 1.81 Å (O–H···N 173°)", "H9": "1 O at 0.98 Å, facing 1 O at 1.78 Å (O–H···O 168°)", "H11": "1 O at 0.99 Å, facing 1 N at 1.74 Å (O–H···N 177°)", "O1 and O2": "2 H at 0.98 to 0.99 Å (106° apart)", "N1 and N3": "3 C at 1.35 to 1.46 Å", "N2 and N4": "2 C at 1.32 to 1.38 Å (106° apart)"}, "lowest_mixture_of_other_formulas": [{"formula": "NH3·H2O", "space_group": "Pbca", "share_of_atoms": 0.368, "formation_energy_eV_per_atom": -0.675}, {"formula": "C", "share_of_atoms": 0.355}, {"formula": "NH3", "space_group": "P2_13", "share_of_atoms": 0.21, "formation_energy_eV_per_atom": -0.365, "structure_is_from": "the Materials Project"}, {"formula": "CH4", "space_group": "I-43m", "share_of_atoms": 0.066, "formation_energy_eV_per_atom": -0.258, "structure_is_from": "the Materials Project"}], "energy_above_that_mixture_meV_per_atom": 167}, "structure": {"cell": {"a": 7.964, "b": 8.558, "c": 10.671, "alpha": 80.77, "beta": 69.97, "gamma": 84.65}, "sites": [["C", "2i", 0.0015, 0.2156, 0.1429], ["C", "2i", 0.0213, 0.9552, 0.2878], ["C", "2i", 0.0873, 0.0528, 0.1638], ["C", "2i", 0.1027, 0.8059, 0.3061], ["C", "2i", 0.105, 0.3398, 0.9032], ["C", "2i", 0.1355, 0.9918, 0.5982], ["C", "2i", 0.2301, 0.9966, 0.061], ["C", "2i", 0.2479, 0.7521, 0.2039], ["C", "2i", 0.2505, 0.4059, 0.0272], ["C", "2i", 0.3102, 0.8472, 0.0804], ["C", "2i", 0.3203, 0.4777, 0.8969], ["C", "2i", 0.3706, 0.0562, 0.6904], ["C", "2i", 0.398, 0.8211, 0.625], ["C", "2i", 0.4851, 0.0276, 0.2873], ["H", "2i", 0.0064, 0.2847, 0.8779], ["H", "2i", 0.0308, 0.7258, 0.7676], ["H", "2i", 0.0362, 0.574, 0.6091], ["H", "2i", 0.0514, 0.7307, 0.4018], ["H", "2i", 0.1096, 0.8828, 0.5678], ["H", "2i", 0.1246, 0.793, 0.8748], ["H", "2i", 0.1628, 0.0837, 0.5109], ["H", "2i", 0.1955, 0.5058, 0.6604], ["H", "2i", 0.1991, 0.4456, 0.4433], ["H", "2i", 0.2817, 0.0706, 0.9648], ["H", "2i", 0.2911, 0.3123, 0.3526], ["H", "2i", 0.3086, 0.636, 0.2221], ["H", "2i", 0.2793, 0.4111, 0.1181], ["H", "2i", 0.3166, 0.1744, 0.7064], ["H", "2i", 0.3668, 0.7237, 0.5847], ["H", "2i", 0.4225, 0.8068, -0.0008], ["H", "2i", 0.392, 0.9914, 0.2456], ["H", "2i", 0.4275, 0.5591, 0.8539], ["O", "2i", 0.1663, 0.5535, 0.5793], ["O", "2i", 0.1914, 0.3938, 0.3697], ["N", "2i", 0.1125, 0.319, 0.0294], ["N", "2i", 0.2286, 0.4351, 0.8201], ["N", "2i", 0.2972, 0.9579, 0.6347], ["N", "2i", 0.4694, 0.1743, 0.3281]], "relaxed_in": "r²SCAN+rVV10", "before_relaxation": {"source": "a measured one from the Crystallography Open Database", "space_group": "P-1", "cell": {"a": 8.078, "b": 8.725, "c": 10.872, "alpha": 80.7, "beta": 69.88, "gamma": 84.58}, "sites": [["C", "2i", 0.0059, 0.2167, 0.1417], ["C", "2i", 0.0205, 0.9596, 0.2846], ["C", "2i", 0.088, 0.0553, 0.1629], ["C", "2i", 0.0987, 0.8123, 0.3033], ["C", "2i", 0.1041, 0.3394, 0.9057], ["C", "2i", 0.135, 0.9871, 0.6034], ["C", "2i", 0.2293, 0.9986, 0.0625], ["C", "2i", 0.2415, 0.7578, 0.2028], ["C", "2i", 0.2549, 0.4004, 0.0222], ["C", "2i", 0.3054, 0.8508, 0.082], ["C", "2i", 0.3201, 0.4705, 0.8947], ["C", "2i", 0.37, 0.0534, 0.691], ["C", "2i", 0.3976, 0.8229, 0.6285], ["C", "2i", 0.486, 0.0259, 0.2898], ["H", "2i", 0.0182, 0.2941, 0.8828], ["H", "2i", 0.0184, 0.7335, 0.7779], ["H", "2i", 0.042, 0.574, 0.609], ["H", "2i", 0.054, 0.7479, 0.3857], ["H", "2i", 0.1052, 0.8916, 0.5787], ["H", "2i", 0.1085, 0.7929, 0.8705], ["H", "2i", 0.1578, 0.0684, 0.5253], ["H", "2i", 0.193, 0.508, 0.656], ["H", "2i", 0.203, 0.441, 0.434], ["H", "2i", 0.2742, 0.062, 0.9795], ["H", "2i", 0.278, 0.319, 0.355], ["H", "2i", 0.2946, 0.6577, 0.2172], ["H", "2i", 0.297, 0.4079, 0.0925], ["H", "2i", 0.3289, 0.1556, 0.7096], ["H", "2i", 0.3758, 0.7362, 0.5944], ["H", "2i", 0.401, 0.8138, 0.0125], ["H", "2i", 0.4082, 0.9871, 0.2548], ["H", "2i", 0.4172, 0.5367, 0.8613], ["O", "2i", 0.1632, 0.5549, 0.5815], ["O", "2i", 0.1959, 0.3961, 0.3693], ["N", "2i", 0.1161, 0.3169, 0.0281], ["N", "2i", 0.2255, 0.4318, 0.8214], ["N", "2i", 0.2957, 0.9556, 0.6391], ["N", "2i", 0.4694, 0.1717, 0.3288]]}}, "measured": ["Measured at 100 K: a = 8.078 Å, b = 8.725 Å, c = 10.872 Å, α = 80.70°, β = 69.88° and γ = 84.58° (Inorganica Chimica Acta, 2012; COD 1512450). The relaxed volume is 5.0% smaller. In the measured cell, the relaxed fractional coordinates put every atom but H within 0.08 Å of its measured place, and every H within 0.27 Å. A measured place of H is often rough, above all where it was found with X-rays, which hardly see H and put it too near the atom that it is bonded to."], "notes_on_the_results": {"notes": ["DFT reaches this structure both by itself and after a learned potential has taken the relaxation's first steps. No distortion of lower symmetry was looked for, except any that an order of spins or orbitals brings, so the crystal may be unstable against one.", "Its volume ends 5% smaller than in the measured structure from which it began. The calculation leaves out thermal and zero-point expansion.", "The strongest bonds, judged by their lengths, form separate C₁₄H₁₄N₄ and H₂O groups, and the shortest contact between those is H–N at 1.74 Å. Between atoms other than H it is O–O at 2.72 Å.", "No moments survive from a start with parallel spins.", "The band gap is indirect, from the zone-boundary point k = (0, 0.5, 0.5) to a point near k = (−0.14, 0.02, 0.23). The least direct gap lies at a point near k = (−0.08, 0.17, 0.32). Here k is in the reciprocal axes of the conventional cell."]}, "run_times": {"relaxation_and_ground_state": ["The learned potential PET-MAD, first guess at the structure, which DFT may not use (76 atoms): 34 s on 4 vCPUs (Intel Xeon).", "r²SCAN+rVV10 single point, 2 runs (76 atoms, 12 k-points, spin-polarised): 18 to 22 s each on 16 vCPUs (Intel Xeon).", "r²SCAN+rVV10 relaxation, 4 runs (76 atoms): from 15 s (12 k-points, 8 steps) to 50 s (12 k-points, 13 steps) on 16 vCPUs, summing to 1.9 min.", "r²SCAN+rVV10 single point with band energies, 3 runs (76 atoms, 18 k-points): from 18 s (bands at 15 k-points) to 42 s (bands at 78 k-points) on 16 vCPUs (Intel Xeon), summing to 97 s.", "Together these used 69 vCPU-minutes."]}}